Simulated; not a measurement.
{"formula": "ZnFeP2O7", "space_group": "P2_1/c", "property": "magnetic ground state among collinear orders", "method": {"name": "r²SCAN+U (U = 2.5 eV on Fe)", "program": "dft", "known_error": "On oxides and halides with a U in our tests, it told rightly whether a magnet has a net moment or is an antiferromagnet in 158 of 184, missed measured ordered moments by 0.3 μB on average, and gave an order to 10 of 11 that really have none. Its competing phases and elements may have used any of our builds. Put on one zero, their energies agreed within 0.13 meV per atom in nine of ten, but about one magnetic run in fifty ended in another state."}, "notes": ["The moments are spins alone, and a site's is that within a sphere whose radius is about 0.4 of its atom's shortest bond.", "A label such as O7 counts that element's sites, in the structure's order.", "In our tests on oxides, the gap in r²SCAN with a U missed measured ones by 0.5 eV on average, and was about as often too wide as too narrow."], "caution": "Some of these results are doubtful; see the notes after them.", "structure": {"cell": {"a": 7.001, "b": 8.431, "c": 9.014, "beta": 112.34}, "sites": [["Zn", "4e", 0.1968, 0.0587, 0.3166], ["Fe", "4e", 0.2655, 0.0669, 0.8901], ["P", "4e", 0.0317, 0.7236, 0.969], ["P", "4e", 0.4373, 0.7355, 0.2571], ["O", "4e", 0.0126, 0.0901, 0.6532], ["O", "4e", 0.0493, 0.6149, 0.3978], ["O", "4e", 0.1249, 0.2312, 0.4505], ["O", "4e", 0.2485, 0.6749, 0.1005], ["O", "4e", 0.3806, 0.2394, 0.2966], ["O", "4e", 0.3872, 0.6052, 0.8067], ["O", "4e", 0.4661, 0.6061, 0.3821]], "relaxed_in": "r²SCAN+U (U = 2.5 eV on Fe)", "starting_structure": "a calculated one from the Materials Project"}, "values": {"magnetic_order": "antiferromagnetic", "kind_of_order_is_decided_in_this_method": true, "net_moment_μB_per_formula_unit": 0.0, "site_moments_μB": {"Fe": [3.47, -3.47], "O7": [0.04, -0.04]}, "list_of_orders": [{"order": "spins opposed in none of the Fe–Fe pairs at 3.32 Å, all at 4.96 Å and all at 5.46 Å", "energy_meV_per_magnetic_atom": -1.0}, {"order": "the ground state's order (spins opposed in none of the Fe–Fe pairs at 3.32 Å, none at 4.96 Å and all at 5.46 Å)", "energy_meV_per_magnetic_atom": -1.0}, {"order": "spins opposed in none of the Fe–Fe pairs at 3.32 Å, none at 4.96 Å and half at 5.46 Å", "energy_meV_per_magnetic_atom": -0.6}, {"order": "spins opposed in none of the Fe–Fe pairs at 3.32 Å, all at 4.96 Å and half at 5.46 Å", "energy_meV_per_magnetic_atom": -0.5}, {"order": "spins opposed in all of the Fe–Fe pairs at 3.32 Å, all at 4.96 Å and none at 5.46 Å", "energy_meV_per_magnetic_atom": -0.1}, {"order": "parallel spins", "energy_meV_per_magnetic_atom": 0}]}, "ground_state": {"method": "r²SCAN+U", "program": "dft", "energy_above_hull_meV_per_atom": 2}, "notes_on_the_results": {"notes": ["By their coarse meshes of k-points, the list's energies can be several meV off.", "Spins are parallel out to 4.96 Å, and opposed in all of the Fe–Fe pairs at 5.46 Å and in all at 5.55 Å. The spins form (001) layers 1.8 to 2.3 Å apart, two up and two down.", "This is the lowest state found from 14 collinear starts. The list's distances and energies, per Fe, are from rougher runs with fewer k-points, on the structure relaxed from parallel spins. With the full k-points, and relaxed only where that promised a gain, this state lies 1.0 meV per Fe below parallel spins. Relaxing this order promised next to no gain, so its structure is the one to which the parallel start relaxed. The order that is lowest in the list has no final run to set against this one, so the pattern of the opposed spins is in doubt. The list leaves out further states, from −0.1 up.", "The electrons with a U may settle in several states, and this is the lowest that a search found in this cell."]}}